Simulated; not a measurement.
{"formula": "YbSe", "space_group": "Fm-3m", "property": "the band gap in LAK, TASK, mTASK or HLE17, semilocal stand-ins for a hybrid", "method": {"name": "a meta-GGA made for gaps, starting from the crystal as relaxed in r²SCAN+rVV10", "program": "VASP 6.6.1", "settings": {"functional": "TASK"}, "in_general": "Each meta-GGA is self-consistent on the ground state's structure and magnetic order, without spin–orbit coupling. In our tests against measured gaps, mean errors for s–p semiconductors and wide-gap insulators were: TASK +0.1 and −0.5 eV, mTASK +0.4 and +0.5, LAK −0.2 and −2.4, HLE17 −0.3 and −1.7, and r²SCAN −0.6 and −2.5. All were low for oxides with empty d shells, and TASK averaged −0.7 in oxides and fluorides. VASP gives the levels, and our own scripts find the band edges. Any check in GPAW calls Libxc through a wrapper of our own for LAK and HLE17, and makes some of its PAW files afresh."}, "structure": {"cell": {"a": 5.783}, "sites": [["Yb", "4a", 0, 0, 0], ["Se", "4b", 0.5, 0.5, 0.5]], "relaxed_in": "r²SCAN+rVV10", "starting_structure": "a measured one from the Crystallography Open Database"}, "values": {"band_gap_in_TASK_in_eV": null, "excess_of_the_least_direct_gap_over_the_band_gap_in_TASK_in_eV": null}, "notes_on_the_results": {"notes": ["Band gap in TASK, by VASP, on the structure that r²SCAN+rVV10 gave: not settled, since the electrons did not reach self-consistency. VASP's last run ended with a residual of 0.106 in the density, where under 0.02 is needed."]}, "run_times": {"this_calculation": ["VASP, TASK ground state and band-edge search, with its SCF unconverged (2 atoms, 432 k-points): 12 min on 16 vCPUs (AMD EPYC)."]}}